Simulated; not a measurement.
{"formula": "La6Au3N", "space_group": "P2_1/c", "property": "Bader charges", "method": {"name": "r²SCAN, with Bader's analysis of the density", "program": "our DFT code", "known_error": "In our tests on over 100 crystals, our DFT code's and VASP's mean charges of an element differed by 0.01 e in the median, and by about 0.3 e at most, in perchlorates, where our DFT code's match a calculation with all the electrons."}, "notes": ["Sites are numbered by element in the order of the structure's list, and are given only where an element's atoms differ by 0.05 e or more.", "A Bader charge is not an oxidation state: in a salt it's usually smaller, and in an alloy it also counts how the atoms share the space.", "Our own script averages the atoms' charges, and gives any maximum of the density on a bond between two like atoms of a non-metal or metalloid to those atoms.", "Electrons between the atoms, as in an electride, count as an atom's unless the density has a maximum there.", "The values leave out spin–orbit coupling."], "caution": "The crystal's structure or ground state is in some doubt; see the notes after the results.", "values": {"mean_charges_e": {"La": 1.2, "Au": -1.79, "N": -1.86}, "charges_of_unlike_sites_e": {"Au1": -1.54, "Au2": -1.91}, "mean_basin_volumes_Å3": {"La": 27.3, "Au": 36.6, "N": 15.6}}, "structure": {"cell": {"a": 6.913, "b": 7.766, "c": 12.656, "beta": 121.67}, "sites": [["La", "4e", 0.1284, 0.0398, 0.2733], ["La", "4e", 0.2551, 0.6588, 0.0625], ["La", "4e", 0.4147, 0.2133, 0.0657], ["Au", "2a", 0, 0, 0], ["Au", "4e", 0.3283, 0.1042, 0.7667], ["N", "2d", 0.5, 0, 0.5]], "relaxed_in": "r²SCAN", "starting_structure": "a calculated one from the Alexandria database"}, "ground_state": {"method": "r²SCAN", "program": "our DFT code", "energy_above_hull_meV_per_atom": 69, "magnetic_order": "ferromagnetic", "kind_of_order_is_decided_in_this_method": false}, "notes_on_the_results": {"notes": ["The remaining notes are on the crystal's structure and ground state.", "The magnetic order is undecided, since a rougher run with opposed spins, which are slight within the atomic spheres, ended near or below parallel spins and wasn't followed up. DFT often gives a metal weak moments that the real one lacks, so this one's may not be real."]}, "run_times": {"this_property": ["Our DFT code, r²SCAN single point with Bader charges, 2 runs (20 atoms, 168 k-points, spin-polarised): 3.3 to 9.7 min each on 16 vCPUs (Intel Xeon)."]}}